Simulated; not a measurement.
{"defect": "Al in place of Si", "passivant": "H", "place": "0.5 Å into the 4H-SiC from interface 1, the Si face, (0001), of 4H-SiC under nitrided SiO₂", "stack": "nitrided SiO₂ on the polar faces of 4H-SiC", "series": ["H beside Al on the Si site of 4H-SiC in a stack of nitrided SiO₂ on the polar faces of 4H-SiC, by its depth at interface 1, the Si face, (0001), of 4H-SiC under nitrided SiO₂"], "model": "The clean cell has 283 atoms and is 11.1 × 11.1 Å in the plane. It repeats 15 Å of 4H-SiC and 12 Å of amorphous SiO₂, with no vacuum. In the plane the 4H-SiC has r²SCAN's lattice constant (a = 3.078 Å). The film is one small, fully bonded network of about 2.3 g/cm³, which stands in for the glass. It has five N atoms near interface 1, but its band edges and permittivity are taken as the pure oxide's. Interface 1 has six Si–O and five Si–N bonds to the film, with one C adatom on three Si. Interface 2 has three C–Si and three C–O bonds to the film, with eight threefold N atoms in place of C. The cell is one of 48 networks that were annealed by switching bonds under a model of springs, with three H atoms on chosen sorts of site. The learned potential PET-MAD relaxed the lowest, and r²SCAN chose among eight for a low energy, a clean gap, a small field in the channel and a usual density. The cell was aged until 47 anneals and pushes with PET-MAD proposed nothing that r²SCAN put 0.01 eV lower. r²SCAN then relaxed its atoms and its period. A real interface has many local structures, and this is only one.", "method": "Plane-wave PAW DFT in our DFT code, with waves that fade out about a cutoff of 510 eV and end at 561, the one k-point (¼, ¼, ¼) and 0.01 eV of Gaussian smearing. The meta-GGA r²SCAN and the screened hybrid HSE06 each relaxed all the atoms, at a fixed lattice. The learned potential PET-MAD, which knows no charge, relaxed 54 starts of the bare defect and 88 with the passivant, and proposed their forms. Rough neutral single points, and then the relaxed states' orbitals, suggested which charges could be stable with the Fermi level between about -1.6 and 4.7 eV on HSE06's scale below. No charge past ±4 was tried, nor past ±2 in a cell that differs from the clean one only by an O atom or an added H. r²SCAN relaxed the likeliest forms, and any that were built by rule, with the charge +1, 0 or −1 when bare and +2, +1, 0, −1 or −2 with the passivant. In each charge that the bare defect or the passivated one held, it also relaxed any new form among the lowest two that another learned potential found from those forms and 32 or more distortions. For the bare and the passivated defect that search had two rounds, whose starts and forms are counted together, repeats included. The second had more and other distortions, and handed up to twice as many forms to r²SCAN. HSE06 relaxed the lowest of them, and further starts. Each charge's lowest state was then solved again with a free spin and a search for lower electronic states. A charge counts only if it stays at the defect, and its periodic images are removed by this study's own solution of Komsa and Pasquarello's model for layered dielectrics. The single points are only of the charges that HSE06 holds. So small a cell can't show a shallow level. A layer's band edges are calculated apart, in the same functional on a k-mesh, and lined up by the potential at its inner atoms. They are the bulk material's, and lack a thin layer's confinement, though a monolayer's are those of the lone sheet. A crystal's have r²SCAN's shift from spin–orbit coupling, which nothing else has, and a glass's lie in the tails of its bands. No energy has vibrations or temperature.", "known_errors": "Against 10 measured activation energies of H₂'s reaction with dangling bonds and of the H's loss, with zero-point terms, HSE06 was 0.35 eV off on average (16% of their size). That missed our marks, but beat predicting no change between like cases. The others' mean misses were: HISS 0.36 eV (17%), r²SCAN 0.39 eV (18%). At the Si and Ge of a channel, its barriers counted from H₂ in the gas were on average 0.33 eV too low (21%), and its energies to free an H atom 0.48 eV too high (18%). Some of the measured barriers count from H₂ dissolved in the oxide, which could move that first error by 0.1 eV (6%) either way. Those are all in Si, SiGe, SiC or SiO₂, and no other material's, passivant's or step's energy was checked. r²SCAN's anharmonic X–H stretches were on average 2.6% from 12 measured ones, some of them on free surfaces. That failed our check, as it did no better between like cases than predicting no change. Against 10 measured levels of dangling bonds at Si and SiC under SiO₂, HSE06 was 0.58 eV off on average (28% of the gap). That failed our check, as it did no better between like cases than predicting no change. On Si its +1/0 levels were on average 0.31 eV too low (28%), and its 0/−1 levels 0.13 eV too high (12%). On SiC those of a C adatom over a second-layer C, which may not be the measured centre, were 2.01 eV too high (62%). On the hollow site, which was tried afterwards, its +1/0 level was 0.43 eV too low (13%), and its 0/−1 level 0.92 eV too high (28%). Against 46 measured levels of main-group defects in bulk crystals, placed in the middle of such stacks' channels, HSE06 gave a value for 43, and was 0.13 eV off on average (7% of the gap). That missed our marks, but beat predicting no change between like cases. Against 24 measured levels of transition metals placed likewise, HSE06 was 0.18 eV off on average (13% of the gap). That passed our check. Against 9 measured levels in insulators, which are less surely assigned, HSE06 gave a value for 7, and was 0.54 eV off on average (8% of the insulator's calculated gap), mostly too low. That missed our marks, but beat predicting no change between like cases. Against 36 measured valence offsets at insulators, HSE06 was 0.73 eV off on average (36% of their size), mostly too low. That missed our marks, but beat predicting no change between like cases. HSE06's isotropic hyperfine couplings were a median of 22% from 9 measured ones. That missed our marks, but beat predicting no change between like cases. A 4×4 k-mesh moved r²SCAN's formation energies of seven defects by up to 0.03 eV (about 1%) in a stack on Si that is 12 Å wide, and a Si vacancy's by 0.18 eV (about 5%) in one of 11 Å. The search for forms had one round unless the method says two, and it can miss a lower one, above all in a glass. After one round, a harder search put some charge over 0.1 eV lower in r²SCAN in 18 of 70 random defects, by 0.55 eV on average (19% of those formation energies) and up to 1.3. After two, a third round did so in 8 of 50 others, by 0.47 eV on average (23% of those formation energies) and up to 1.0. A state with fewer than two unpaired electrons had our DFT code's light search for lower electronic states, and its standard one lowered none of 180 such states. In 139 defects, VASP's r²SCAN levels on the same structures differed by 0.02 eV on average (0.8% of the first layer's HSE06 gap). In 73 cases drawn at random, a wider search from another seed found a passivated form over 0.1 eV lower in r²SCAN for 21, by up to 3.44 eV (74% of its binding energy). In 69 cases, VASP's r²SCAN binding energy on the same structures differed by 0.03 eV on average (0.5%).", "notes": ["The lone interstitial: In HSE06's charge +1 it brings the new bonds Si106–H284 and C121–H284. In HSE06's charge −1 it brings the new bonds Si76–H284, Si81–H284, Si87–H284 and Si116–H284.", "With the passivant: The defect may have further levels in its own layer's wider gap, since a charge whose orbital lies in the bands of 4H-SiC can't be kept on it here.", "With the passivant: In charge 0 it lies 0.5 Å into the amorphous SiO₂ from interface 1, the Si face, (0001), of 4H-SiC under nitrided SiO₂.", "The interstitial H that some binding energies count from isn't at the named place in every charge. In HSE06 its charge −1 lies 7.1 Å into the 4H-SiC."], "conventions": "Edges, levels and orbitals count from each functional's own valence edge of 4H-SiC, where that layer comes nearest to the bare defect, though a lone interstitial inside that layer counts from the edge at its own place. A built-in field makes that edge vary with depth, which moves any energy that changes the charge. A binding energy is what it takes to remove the passivant, and a reaction energy is negative where passivation gives energy off. An energy at an edge or at mid-gap has the Fermi level there in 4H-SiC, and each defect in its lowest held charge. Atoms keep their numbers in the clean stack, added ones follow those, and z runs across the layers. Each near atom is at its periodic image nearest the defect, so a bond may cross the cell's edge. An IAO charge is an atom's charge in our DFT code's intrinsic atomic orbitals.", "band_edges_eV": {"HSE06": {"4H-SiC": {"valence": 0.0, "conduction": 3.13}, "amorphous SiO₂": {"valence": -2.55, "conduction": 4.92}}, "HISS": {"4H-SiC": {"valence": 0.0, "conduction": 3.67}, "amorphous SiO₂": {"valence": -2.93, "conduction": 5.61}}, "TASK": {"4H-SiC": {"valence": 0.0, "conduction": 2.96}, "amorphous SiO₂": {"valence": -2.39, "conduction": 6.11}}, "r²SCAN": {"4H-SiC": {"valence": 0.0, "conduction": 2.6}, "amorphous SiO₂": {"valence": -2.12, "conduction": 4.24}}, "G₀W₀ from HSE06, in the bulk crystal, on HSE06's scale, with no like correction to the defect's levels": {"known_error": "G₀W₀'s edges aren't shown to be better than the hybrids'. It has no vertex terms or vibrations, its gap of Si is 1.41 eV, or 26% over the 1.12 measured at room temperature, and a start from r²SCAN made seven crystals' gaps 6 to 15% narrower.", "4H-SiC": {"valence": -0.68, "conduction": 3.01}}}, "binding_energy_eV": {"against a free H atom": {"with both in charge 0": {"HSE06": 4.46, "HISS": 4.69}, "with both in charge −1": {"HSE06": 1.81, "HISS": 1.98, "r²SCAN": 2.05}, "at the valence edge": {"HSE06": 4.46, "HISS": 4.69, "r²SCAN": 4.24}, "at mid-gap": {"HSE06": 3.09, "HISS": 3.22, "r²SCAN": 2.93}, "at the conduction edge": {"HSE06": 3.21, "HISS": 3.35, "r²SCAN": 3.31}}, "against interstitial H, as found at one place 4.9 Å into the 4H-SiC": {"at the valence edge, where HSE06 gives that the charge +1": {"HSE06": 2.8, "r²SCAN": 2.91}, "at mid-gap, where HSE06 gives that the charge +1": {"HSE06": 3.01, "r²SCAN": 2.91}, "at the conduction edge, where HSE06 gives that the charge −1": {"HSE06": 1.99, "r²SCAN": 2.15}}}, "reaction_energy_at_mid-gap_eV": {"exchanging atoms with H₂ molecules": {"HSE06": -0.83, "HISS": -0.96, "r²SCAN": -0.6}}, "effect on the gap of 4H-SiC": {"bare, it has a deep level in the gap; with the passivant, it has a deep level in the gap": ["HSE06", "HISS"], "bare, it has the charge −1 across the gap, as a fixed charge or an ionised acceptor; with the passivant, it has a deep level in the gap": ["TASK", "r²SCAN"]}, "lowest_held_charges_as_the_Fermi_level_rises_through_that_gap": {"bare": {"HSE06": ["0", "−1"], "HISS": ["0", "−1"], "TASK": ["−1"], "r²SCAN": ["−1"]}, "passivated": {"HSE06": ["0", "−2"], "HISS": ["0", "−2"], "TASK": ["0", "−2"], "r²SCAN": ["0", "−2"]}}, "charge_transition_levels_eV": {"bare": {"0/−1": {"HSE06": 0.21, "HISS": 0.37, "TASK": -0.02}}, "passivated": {"0/−1, which are never the lowest together in HSE06": {"HSE06": 2.85, "HISS": 3.08, "TASK": 2.28, "r²SCAN": 2.19}, "0/−2": {"HSE06": 2.29, "HISS": 2.69, "TASK": 1.8, "r²SCAN": 1.77}, "−1/−2, which are never the lowest together in HSE06": {"HSE06": 1.73, "HISS": 2.31, "TASK": 1.32, "r²SCAN": 1.35}}}, "agreement_of_the_functionals": {"spread_of_the_binding_energy_at_mid-gap": "0.29 eV, or 9% of HSE06's binding energy", "all_give_the_reaction_with_the_elements_one_sign": true}, "bare_at_mid-gap_in_HSE06": [{"charge": "−1", "net_spin_moment_mu_B": 0, "atoms": [{"atom": "Al284", "bonds_angstrom": {"N185": 1.883, "C165": 1.989, "C151": 1.996, "C156": 2.017}, "bond_angles_degrees": [103.4, 105.6, 107.2, 109.6, 110.3, 119.9], "iao_charge": 0.87}], "new_bonds_angstrom": {"C151–Al284": 2.0, "C156–Al284": 2.02, "C165–Al284": 1.99, "N185–Al284": 1.88}, "largest_move_of_a_host_atom_angstrom": {"within 5 Å": 0.17, "beyond": 0.07}, "included_correction_for_periodic_images_eV": 0.09}], "passivated_in_HSE06": [{"charge": "0", "net_spin_moment_mu_B": 0, "atoms": [{"atom": "Al284", "bonds_angstrom": {"C165": 1.956, "C151": 1.968, "C156": 1.979, "N185": 2.034}, "bond_angles_degrees": [102.1, 108.7, 108.8, 110.1, 112.6, 114.2], "iao_charge": 0.86}, {"atom": "H285", "bonds_angstrom": {"N185": 1.022}, "iao_charge": 0.34}], "new_bonds_angstrom": {"C151–Al284": 1.97, "C156–Al284": 1.98, "C165–Al284": 1.96, "N185–Al284": 2.03, "N185–H285": 1.02}, "largest_move_of_a_host_atom_angstrom": {"within 5 Å": 0.23, "beyond": 0.05}, "included_correction_for_periodic_images_eV": -0.01, "near_atoms_angstrom": {"N185": [-0.06, -0.6, 0.8], "Al284": [-0.11, -0.31, -1.21], "H285": [0.11, 0.31, 1.21], "C151": [0.35, 1.52, -1.78], "Si195": [1.38, -1.72, 1.1], "Si205": [-1.49, -1.38, 1.56], "C156": [1.18, -1.66, -1.87], "C165": [-1.89, -0.79, -1.87], "O255": [2.67, -1.15, 0.33], "O237": [2.37, 1.98, 0.39], "Si174": [2.85, -1.12, -1.31], "O273": [-2.19, -0.43, 2.65], "Si179": [-2.26, -2.49, -1.3], "O238": [1.82, -1.77, 2.63], "Si136": [0.33, 1.42, -3.72], "O256": [-0.95, 1.61, 3.57], "Si141": [1.16, -1.6, -3.73], "Si150": [-1.83, -0.8, -3.75], "O280": [1.23, 0.28, 4.09]}}, {"charge": "−1", "net_spin_moment_mu_B": 1, "atoms": [{"atom": "Al284", "bonds_angstrom": {"N185": 1.879, "C151": 1.978, "C165": 1.989, "C156": 2.0}, "bond_angles_degrees": [105.0, 106.5, 107.0, 107.5, 110.7, 119.5], "iao_charge": 0.88}, {"atom": "H285", "bonds_angstrom": {"Si166": 1.483}, "iao_charge": -0.11}, {"atom": "C181", "bonds_angstrom": {"H182": 1.086, "Si168": 1.908, "Si178": 1.964}, "bond_angles_degrees": [88.7, 132.2, 133.2], "iao_charge": -0.69, "iao_charge_in_the_clean_stack": -0.79}, {"atom": "Si166", "bonds_angstrom": {"H285": 1.483, "C151": 1.845, "C152": 1.871, "C159": 1.888}, "bond_angles_degrees": [106.8, 106.8, 107.8, 109.6, 111.6, 114.3], "iao_charge": 0.92, "iao_charge_in_the_clean_stack": 1.0}], "new_bonds_angstrom": {"C151–Al284": 1.98, "C156–Al284": 2.0, "C165–Al284": 1.99, "Si166–H285": 1.48, "N185–Al284": 1.88}, "broken_bonds_angstrom": {"Si166–C181": 3.0}, "largest_move_of_a_host_atom_angstrom": {"within 5 Å": 0.9, "beyond": 0.11}, "hirshfeld_spins": {"C181": 0.61}, "hyperfine_couplings_MHz": [{"atom": "C181", "isotope": "C-13", "isotropic": 89.2, "principal_values": [17.2, 20.8, 229.7]}, {"atom": "H182", "isotope": "H-1", "isotropic": -59.0, "principal_values": [-93.9, -56.7, -26.3]}, {"atom": "C152", "isotope": "C-13", "isotropic": 40.1, "principal_values": [34.9, 35.0, 50.4]}, {"atom": "Si168", "isotope": "Si-29", "isotropic": 34.1, "principal_values": [31.7, 34.0, 36.7]}], "localised_orbitals": [{"eV": 0.63, "spin": "up", "filling": 1.0, "share_on_the_near_atoms": 0.71, "largest_shares": {"C181": 0.44, "C152": 0.08, "N189": 0.07}}, {"eV": 3.43, "spin": "down", "filling": 0.0, "share_on_the_near_atoms": 0.62, "largest_shares": {"C181": 0.4, "H182": 0.07}}], "included_correction_for_periodic_images_eV": 0.1}, {"charge": "−2", "net_spin_moment_mu_B": 0, "atoms": [{"atom": "Al284", "bonds_angstrom": {"N185": 1.875, "C151": 1.992, "C165": 1.997, "C156": 2.006}, "bond_angles_degrees": [105.1, 105.5, 105.9, 106.6, 111.1, 121.6], "iao_charge": 0.88}, {"atom": "H285", "bonds_angstrom": {"Si166": 1.481}, "iao_charge": -0.12}, {"atom": "Si166", "bonds_angstrom": {"H285": 1.481, "C151": 1.846, "C152": 1.868, "C159": 1.891}, "bond_angles_degrees": [105.9, 107.6, 108.2, 108.2, 112.8, 114.1], "iao_charge": 0.92, "iao_charge_in_the_clean_stack": 1.0}, {"atom": "C181", "bonds_angstrom": {"H182": 1.093, "Si211": 1.976, "Si168": 2.016, "Si178": 2.017}, "bond_angles_degrees": [82.2, 103.2, 106.6, 108.3, 110.1, 137.9], "iao_charge": -0.87, "iao_charge_in_the_clean_stack": -0.79}], "new_bonds_angstrom": {"C151–Al284": 1.99, "C156–Al284": 2.01, "C165–Al284": 2.0, "Si166–H285": 1.48, "C181–Si211": 1.98, "N185–Al284": 1.87}, "broken_bonds_angstrom": {"Si166–C181": 3.27}, "largest_move_of_a_host_atom_angstrom": {"within 5 Å": 1.13, "beyond": 0.28}, "included_correction_for_periodic_images_eV": 0.43}], "hydrogen's_vibrations_in_r²SCAN": {"charge": "0", "stretches_with_only_that_bond's_atoms_moving_per_cm": [{"bond": "N185–H285", "length_angstrom": 1.024, "with_H": {"harmonic": 3406, "anharmonic_fundamental": 3260}, "with_D": {"harmonic": 2489, "anharmonic_fundamental": 2410}}], "harmonic_modes_of_its_H_with_all_other_atoms_held_per_cm": [902, 1016, 3300], "their_zero_point_energy_eV": {"H": 0.323, "D": 0.229}}, "higher_forms_with_the_passivant": {"charge 0": {"r²SCAN": [{"eV_higher": 0.29, "net_spin_moment_mu_B": 0, "new_bonds_angstrom": {"C151–Al284": 1.99, "C156–Al284": 2.01, "C165–Al284": 1.98, "N185–Al284": 1.9, "N189–H285": 1.03}}, {"eV_higher": 0.66, "net_spin_moment_mu_B": 0, "new_bonds_angstrom": {"C151–Al284": 1.98, "C156–Al284": 2.01, "C165–Al284": 1.99, "N185–Al284": 1.9, "N186–H285": 1.03}}, {"eV_higher": 1.07, "net_spin_moment_mu_B": 0, "new_bonds_angstrom": {"C151–Al284": 1.99, "C156–Al284": 2.03, "C165–Al284": 1.98, "N185–Al284": 1.83, "N185–H285": 1.01, "Si195–O241": 1.81}, "broken_bonds_angstrom": {"N185–Si195": 3.89}}, {"eV_higher": 1.21, "net_spin_moment_mu_B": 0, "new_bonds_angstrom": {"C151–Al284": 1.98, "C156–Al284": 2.02, "C165–Al284": 1.98, "N185–Al284": 1.89, "O255–H285": 0.97}}, {"eV_higher": 1.32, "net_spin_moment_mu_B": 0, "new_bonds_angstrom": {"C151–Al284": 1.93, "C156–H285": 1.09, "C165–Al284": 1.98, "N185–Al284": 1.81, "Al284–H285": 1.76}}, {"eV_higher": 1.59, "net_spin_moment_mu_B": 0, "new_bonds_angstrom": {"C151–H285": 1.12, "C156–Al284": 1.93, "C165–Al284": 1.93, "N185–Al284": 1.86, "Al284–H285": 1.76}}]}, "charge −1": {"r²SCAN": [{"eV_higher": 1.55, "net_spin_moment_mu_B": 1, "new_bonds_angstrom": {"C151–Al284": 1.96, "C151–H285": 1.1, "C156–Al284": 2.03, "C165–Al284": 2.0, "N185–Al284": 1.89}, "broken_bonds_angstrom": {"Si136–C151": 3.11}}, {"eV_higher": 2.5, "net_spin_moment_mu_B": 1, "new_bonds_angstrom": {"C151–Al284": 2.03, "C156–Al284": 2.01, "C165–Al284": 2.0, "N185–Al284": 1.91, "Al284–H285": 1.89}}]}, "charge −2": {"r²SCAN": [{"eV_higher": 1.36, "net_spin_moment_mu_B": 0, "new_bonds_angstrom": {"C151–Al284": 1.98, "C156–Al284": 2.03, "C165–Al284": 2.0, "Si166–H285": 1.51, "N185–Al284": 1.89}}, {"eV_higher": 2.71, "net_spin_moment_mu_B": 0, "new_bonds_angstrom": {"C151–Al284": 2.0, "C156–Al284": 2.03, "C165–Al284": 2.08, "Si167–H285": 1.59, "N185–Al284": 1.92, "Al284–H285": 1.81}}]}}, "charges_tried_and_not_held_with_the_passivant": {"r²SCAN": {"+2": "a hole lay in the stack's own filled states, wholly or in part", "+1": "a hole lay in the stack's own filled states, wholly or in part"}}, "binding_energy_in_a_second_code_eV": {"about": "r²SCAN single points on the same structures, against a free H atom, with both cells in charge −1 and no correction for their images.", "VASP 6.6.1": 2.06, "our DFT code": 2.05}, "run_times": ["r²SCAN relaxation in our DFT code, 20 runs (283 to 284 atoms): 42 to 168 s each on 16 vCPUs (AMD EPYC).", "search of the defect's forms with the learned potential PET-MAD, 6 runs (283 to 284 atoms): 262 to 948 s each on 16 vCPUs (AMD EPYC, Intel Xeon).", "r²SCAN single point with a search for lower states in our DFT code, 4 runs (283 to 284 atoms): 96 to 129 s each on 16 vCPUs (AMD EPYC).", "r²SCAN rough single points on the proposed forms in our DFT code, 18 runs (283 to 284 atoms): 31 to 118 s each on 16 vCPUs (AMD EPYC, AMD EPYC 9755, Intel Xeon, Intel Xeon 6975P-C).", "r²SCAN relaxation in our DFT code, 31 runs (283 to 284 atoms): 11 to 26 s each on one H100.", "relaxations with a learned potential, and not DFT, 15 runs (283 to 284 atoms): 7 to 17 s each on one shared H100.", "r²SCAN single point with a search for lower states in our DFT code, 4 runs (283 to 284 atoms): 11 to 15 s each on one H100.", "HSE06 relaxation in our DFT code, 6 runs (283 to 284 atoms): 188 to 584 s each on 16 vCPUs (AMD EPYC).", "HSE06 single point with a search for lower states in our DFT code, 7 runs (283 to 284 atoms): 32 to 41 s each on one H100.", "HSE06 relaxation in our DFT code, 7 runs (283 to 284 atoms): 15 to 33 s each on one H100.", "HISS single point with a search for lower states in our DFT code, 5 runs (283 to 284 atoms): 49 to 63 s each on one H100.", "HISS single point with a search for lower states in our DFT code (283 atoms): 56 s on one H200.", "TASK single point with a search for lower states in our DFT code, 5 runs (283 to 284 atoms): 11 to 16 s each on one H100.", "TASK single point with a search for lower states in our DFT code (283 atoms): 86 s on 16 vCPUs (AMD EPYC).", "r²SCAN displacements of hydrogen in our DFT code (284 atoms): 485 s on 16 vCPUs (Intel Xeon 6975P-C).", "HSE06 relaxation in our DFT code (284 atoms): 21 s on one H200.", "HSE06 single point with a search for lower states in our DFT code, 2 runs (284 atoms): 29 to 39 s each on one H200."]}